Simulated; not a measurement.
{"formula": "ZnAs", "space_group": "Pbca", "property": "relaxed structure and ground state", "method": {"name": "optB88-vdW", "program": "VASP 6.6.1", "in_general": "The crystal is relaxed with density functional theory in VASP, a plane-wave PAW code, using optB88-vdW, a nonlocal van der Waals functional, with spin. DFT starts from a learned potential's guess (PET-MAD or PET-OMat) where that lies near the starting structure, and from the starting structure too where the guess goes far. A few collinear magnetic orders are tried wherever a moment survives, and the relaxation keeps the starting symmetry unless such an order lowers it. All this is at 0 K, for perfectly ordered crystals, without zero-point energy, spin–orbit coupling or a Hubbard U. VASP gives the energies, forces and stresses, and our own optimiser moves the atoms and the cell, with the stress corrected for the finite cutoff."}, "values": {"volume_Å3_per_atom": 20.07, "density_g_per_cm3": 5.81, "formation_energy_eV_per_atom": -0.145, "band_gap_eV": 0.23, "least_direct_gap_eV": 0.57, "magnetic_order": "none"}, "structure": {"cell": {"a": 5.78, "b": 7.291, "c": 7.619}, "sites": [["Zn", "8c", 0.0441, 0.1174, 0.1334], ["As", "8c", 0.1359, 0.5747, 0.8983]], "relaxed_in": "optB88-vdW", "starting_structure": "a measured one from the Crystallography Open Database", "before_relaxation": {"space_group": "Pbca", "cell": {"a": 5.673, "b": 7.275, "c": 7.557}, "sites": [["Zn", "8c", 0.0414, 0.1202, 0.1355], ["As", "8c", 0.1382, 0.5727, 0.8992]]}}, "measured": ["Measured at 300 K: a = 5.673 Å, b = 7.275 Å and c = 7.557 Å (Fischer et al., Inorganic Chemistry, 2014; COD 4340532). The relaxed volume is 3.0% larger. In the measured cell, the relaxed fractional coordinates put every atom within 0.03 Å of its measured place."], "notes_on_the_results": {"notes": ["Relaxed ZnAs: space group Pbca, 16 atoms in the primitive cell, 20.07 Å³ per atom, 5.81 g/cm³", "Neighbours: Zn has 4 As at 2.49 to 2.75 Å and 1 Zn at 2.71 Å [ZnAs₄, with angles of 88 to 132°]. As has 1 As at 2.46 Å and 4 Zn at 2.49 to 2.75 Å.", "Formation energy: −0.145 eV per atom, from hcp Zn (space group P6_3/mmc) and grey As (space group R-3m).", "Magnetism: no moments survive from a start with parallel spins.", "Band gap (optB88-vdW): 0.23 eV, indirect, from a point near k = (0.43, 0, 0) to a point near k = (0.27, 0.22, 0.12). At their nearest, the two edges' k-points lie 0.28 Å⁻¹ apart. The least direct gap is 0.57 eV, at a point near k = (0.46, 0, 0). Here k is in the reciprocal axes of the conventional cell."]}, "run_times": {"this_calculation": ["VASP, optB88-vdW single point, 3 runs (16 atoms): from 80 s (16 k-points, spin-polarised, light settings) to 2.0 min (64 k-points) on 32 vCPUs, summing to 5.2 min.", "The learned potential PET-OMat, finite-difference Hessian to precondition DFT's relaxation (16 atoms): 10 s on 4 vCPUs (AMD EPYC).", "VASP, optB88-vdW relaxation (16 atoms, 36 k-points, 5 steps): 4.4 min on 32 vCPUs (AMD EPYC).", "VASP, optB88-vdW single point with band energies (16 atoms, 72 k-points, bands at 174 k-points): 7.3 min on 32 vCPUs (AMD EPYC).", "Together these used 9.0 vCPU-hours."]}}